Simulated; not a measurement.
{"formula": "La4FeGa3O12", "space_group": "P-1", "property": "infrared spectrum", "method": {"name": "r²SCAN+U (U = 2.5 eV on Fe), from the harmonic vibrations at Γ and the Born charges, with those charges from Berry phases, and with the electronic permittivity in HSE06", "program": "dft", "known_error": "In our tests of r²SCAN on 200 measured infrared and Raman lines of 41 crystals, half of the frequencies were within 1.6% and nine in ten within 7%, soft ones worst, but no intensity was compared with a measurement; none of those tests was on a magnet."}, "notes": ["In our tests HSE06's electronic permittivity was 5% below the measured one in MnO, and 7 to 25% below PBEsol+U's in four oxides.", "By symmetry, the optical modes are 27Ag, seen in Raman spectra alone; and 30Au, seen in infrared spectra alone.", "Only a few kinds of bond are examined in naming a mode's motion, so it may also stretch others.", "The lines are at their harmonic, transverse frequencies. Stability away from Γ wasn't calculated. Intensities are areas, averaged over directions and for a mole of the formula as it's written. A relative one has the largest as 100, and is null where symmetry forbids the line. Only the main shares of the kinetic energy are given.", "The remaining notes are on the crystal's structure and ground state.", "In our tests on oxides, the gap in r²SCAN with a U missed measured ones by 0.5 eV on average, and was about as often too wide as too narrow.", "r²SCAN+U can choose the wrong magnetic order, or give one to a crystal that really has none."], "caution": "Some of these results are doubtful; see the notes after them.", "values": {"infrared_active_lines": 30, "strongest_line_cm-1": 265, "its_intensity_km_per_mol": 2916, "total_intensity_km_per_mol": 18840, "highest_polar_longitudinal_frequency_cm-1": 684, "lines": [{"frequency_cm-1": 67, "symmetry": "Ag", "relative_intensity": null, "raman_active": true, "kinetic_energy": "O 100%"}, {"frequency_cm-1": 78, "symmetry": "Au", "relative_intensity": 0, "raman_active": false, "kinetic_energy": "La 68%, O 20%"}, {"frequency_cm-1": 82, "symmetry": "Ag", "relative_intensity": null, "raman_active": true, "kinetic_energy": "La 68%, O 19%"}, {"frequency_cm-1": 92, "symmetry": "Ag", "relative_intensity": null, "raman_active": true, "kinetic_energy": "O 64%, La 35%"}, {"frequency_cm-1": 98, "symmetry": "Au", "relative_intensity": 0, "raman_active": false, "kinetic_energy": "La 80%"}, {"frequency_cm-1": 100, "symmetry": "Ag", "relative_intensity": null, "raman_active": true, "kinetic_energy": "La 77%"}, {"frequency_cm-1": 123, "symmetry": "Au", "relative_intensity": 0, "raman_active": false, "kinetic_energy": "La 87%"}, {"frequency_cm-1": 126, "symmetry": "Ag", "relative_intensity": null, "raman_active": true, "kinetic_energy": "La 87%"}, {"frequency_cm-1": 131, "symmetry": "Au", "relative_intensity": 61, "raman_active": false, "kinetic_energy": "O 41%, La 41%"}, {"frequency_cm-1": 137, "symmetry": "Ag", "relative_intensity": null, "raman_active": true, "kinetic_energy": "La 100%"}, {"frequency_cm-1": 146, "symmetry": "Ag", "relative_intensity": null, "raman_active": true, "kinetic_energy": "La 67%, O 33%"}, {"frequency_cm-1": 154, "symmetry": "Ag", "relative_intensity": null, "raman_active": true, "kinetic_energy": "La 98%"}, {"frequency_cm-1": 159, "symmetry": "Au", "relative_intensity": 37, "raman_active": false, "kinetic_energy": "La 44%, Ga 26%, O 24%"}, {"frequency_cm-1": 171, "symmetry": "Au", "relative_intensity": 0, "raman_active": false, "kinetic_energy": "O 65%, La 24%"}, {"frequency_cm-1": 174, "symmetry": "Ag", "relative_intensity": null, "raman_active": true, "kinetic_energy": "O 62%, La 24%"}, {"frequency_cm-1": 175, "symmetry": "Au", "relative_intensity": 33, "raman_active": false, "kinetic_energy": "La 43%, Ga 29%, O 20%"}, {"frequency_cm-1": 198, "symmetry": "Ag", "relative_intensity": null, "raman_active": true, "kinetic_energy": "O 52%, Ga 29%, La 19%"}, {"frequency_cm-1": 199, "symmetry": "Au", "relative_intensity": 0, "raman_active": false, "kinetic_energy": "O 59%, La 17%"}, {"frequency_cm-1": 232, "symmetry": "Au", "relative_intensity": 3, "raman_active": false, "kinetic_energy": "O 79%"}, {"frequency_cm-1": 232, "symmetry": "Ag", "relative_intensity": null, "raman_active": true, "kinetic_energy": "Ga 78%, O 16%"}, {"frequency_cm-1": 241, "symmetry": "Au", "relative_intensity": 0, "raman_active": false, "kinetic_energy": "Ga 49%, Fe 27%, O 19%"}, {"frequency_cm-1": 265, "symmetry": "Au", "relative_intensity": 100, "raman_active": false, "kinetic_energy": "O 46%, Ga 44%"}, {"frequency_cm-1": 268, "symmetry": "Ag", "relative_intensity": null, "raman_active": true, "kinetic_energy": "Ga 66%, O 32%"}, {"frequency_cm-1": 271, "symmetry": "Au", "relative_intensity": 29, "raman_active": false, "kinetic_energy": "Ga 55%, O 36%"}, {"frequency_cm-1": 273, "symmetry": "Au", "relative_intensity": 93, "raman_active": false, "kinetic_energy": "O 61%, Ga 24%, Fe 15%"}, {"frequency_cm-1": 281, "symmetry": "Ag", "relative_intensity": null, "raman_active": true, "kinetic_energy": "O 90%"}, {"frequency_cm-1": 282, "symmetry": "Au", "relative_intensity": 68, "raman_active": false, "kinetic_energy": "O 42%, Ga 34%, Fe 23%"}, {"frequency_cm-1": 282, "symmetry": "Au", "relative_intensity": 13, "raman_active": false, "kinetic_energy": "O 75%, Ga 18%"}, {"frequency_cm-1": 283, "symmetry": "Ag", "relative_intensity": null, "raman_active": true, "kinetic_energy": "O 55%, Ga 41%"}, {"frequency_cm-1": 285, "symmetry": "Au", "relative_intensity": 12, "raman_active": false, "kinetic_energy": "O 43%, Ga 40%"}, {"frequency_cm-1": 298, "symmetry": "Au", "relative_intensity": 17, "raman_active": false, "kinetic_energy": "O 77%"}, {"frequency_cm-1": 301, "symmetry": "Au", "relative_intensity": 77, "raman_active": false, "kinetic_energy": "O 36%, Ga 33%, Fe 30%"}, {"frequency_cm-1": 304, "symmetry": "Ag", "relative_intensity": null, "raman_active": true, "kinetic_energy": "O 92%"}, {"frequency_cm-1": 304, "symmetry": "Au", "relative_intensity": 1, "raman_active": false, "kinetic_energy": "Ga 43%, Fe 36%, O 21%"}, {"frequency_cm-1": 309, "symmetry": "Au", "relative_intensity": 19, "raman_active": false, "kinetic_energy": "Fe 46%, Ga 43%"}, {"frequency_cm-1": 353, "symmetry": "Ag", "relative_intensity": null, "raman_active": true, "kinetic_energy": "O 94%"}, {"frequency_cm-1": 357, "symmetry": "Au", "relative_intensity": 0, "raman_active": false, "kinetic_energy": "O 93%"}, {"frequency_cm-1": 384, "symmetry": "Ag", "relative_intensity": null, "raman_active": true, "kinetic_energy": "O 95%"}, {"frequency_cm-1": 384, "symmetry": "Au", "relative_intensity": 9, "raman_active": false, "kinetic_energy": "O 96%"}, {"frequency_cm-1": 389, "symmetry": "Au", "relative_intensity": 6, "raman_active": false, "kinetic_energy": "O 96%"}, {"frequency_cm-1": 395, "symmetry": "Ag", "relative_intensity": null, "raman_active": true, "kinetic_energy": "O 99%"}, {"frequency_cm-1": 408, "symmetry": "Ag", "relative_intensity": null, "raman_active": true, "kinetic_energy": "O 99%", "motion": "stretches Ga–O"}, {"frequency_cm-1": 421, "symmetry": "Ag", "relative_intensity": null, "raman_active": true, "kinetic_energy": "O 100%", "motion": "stretches Ga–O"}, {"frequency_cm-1": 423, "symmetry": "Ag", "relative_intensity": null, "raman_active": true, "kinetic_energy": "O 100%", "motion": "stretches Ga–O"}, {"frequency_cm-1": 444, "symmetry": "Ag", "relative_intensity": null, "raman_active": true, "kinetic_energy": "O 100%"}, {"frequency_cm-1": 475, "symmetry": "Au", "relative_intensity": 0, "raman_active": false, "kinetic_energy": "O 91%"}, {"frequency_cm-1": 477, "symmetry": "Ag", "relative_intensity": null, "raman_active": true, "kinetic_energy": "O 91%"}, {"frequency_cm-1": 491, "symmetry": "Au", "relative_intensity": 1, "raman_active": false, "kinetic_energy": "O 99%", "motion": "stretches Ga–O"}, {"frequency_cm-1": 517, "symmetry": "Ag", "relative_intensity": null, "raman_active": true, "kinetic_energy": "O 99%", "motion": "stretches Ga–O"}, {"frequency_cm-1": 517, "symmetry": "Au", "relative_intensity": 1, "raman_active": false, "kinetic_energy": "O 99%", "motion": "stretches Ga–O"}, {"frequency_cm-1": 541, "symmetry": "Ag", "relative_intensity": null, "raman_active": true, "kinetic_energy": "O 99%", "motion": "stretches Ga–O"}, {"frequency_cm-1": 561, "symmetry": "Au", "relative_intensity": 28, "raman_active": false, "kinetic_energy": "O 96%", "motion": "stretches Ga–O"}, {"frequency_cm-1": 562, "symmetry": "Au", "relative_intensity": 20, "raman_active": false, "kinetic_energy": "O 97%", "motion": "stretches Ga–O"}, {"frequency_cm-1": 603, "symmetry": "Au", "relative_intensity": 16, "raman_active": false, "kinetic_energy": "O 97%", "motion": "stretches Ga–O"}, {"frequency_cm-1": 682, "symmetry": "Ag", "relative_intensity": null, "raman_active": true, "kinetic_energy": "O 95%", "motion": "stretches Ga–O"}, {"frequency_cm-1": 683, "symmetry": "Au", "relative_intensity": 0, "raman_active": false, "kinetic_energy": "O 95%", "motion": "stretches Ga–O"}, {"frequency_cm-1": 711, "symmetry": "Ag", "relative_intensity": null, "raman_active": true, "kinetic_energy": "O 100%", "motion": "stretches Ga–O"}]}, "structure": {"cell": {"a": 5.519, "b": 5.515, "c": 9.541, "alpha": 106.86, "beta": 90.21, "gamma": 119.52}, "sites": [["La", "2i", 0.1193, 0.2448, 0.3759], ["La", "2i", 0.3825, 0.7573, 0.1259], ["Fe", "1a", 0, 0, 0], ["Ga", "1f", 0.5, 0, 0.5], ["Ga", "2i", 0.2488, 0.4986, 0.7489], ["O", "2i", 0.0483, 0.6701, 0.8729], ["O", "2i", 0.1469, 0.2095, 0.8524], ["O", "2i", 0.1056, 0.7917, 0.396], ["O", "2i", 0.3544, 0.7899, 0.6447], ["O", "2i", 0.4005, 0.2115, 0.1054], ["O", "2i", 0.4497, 0.3245, 0.6243]], "relaxed_in": "r²SCAN+U (U = 2.5 eV on Fe)", "starting_structure": "a calculated one from the Materials Project"}, "ground_state": {"method": "r²SCAN+U", "program": "dft", "energy_above_hull_meV_per_atom": 8, "magnetic_order": "antiferromagnetic"}, "notes_on_the_results": {"notes": ["The second strongest line, at 273 cm⁻¹, is 93% as strong as the strongest, so a small error could make them change places.", "The Born charges, as means over directions and each element's atoms, are 4.30 for La, 3.71 for Fe, 3.45 for Ga and −2.60 for O. A line's dipole needn't follow from the mean Born charges, since their principal values run from −3.10 to −2.14 for O."]}, "run_times": {"this_property": ["r²SCAN+U finite-difference Γ-point phonons with their ground state (40 atoms, 40 k-points, spin-polarised): 58 min on 16 vCPUs (Intel Xeon).", "r²SCAN+U single point with Berry-phase polarisation, 61 runs (40 atoms, 54 k-points, spin-polarised): 31 s to 4.9 min each on 16 vCPUs (Intel Xeon), summing to 1.9 h.", "HSE06 single point (40 atoms, 12 k-points, spin-polarised): 77 s on 16 vCPUs (Intel Xeon).", "HSE06 DFPT permittivity and Born charges with their ground state (40 atoms, 12 k-points, further k-points of its own for the field's response, spin-polarised): 13 min on 32 vCPUs (Intel Xeon).", "Together these used 53 vCPU-hours."]}}